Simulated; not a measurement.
{"material": "amorphous SiO₂/largely crystalline HfO₂ with an oxide layer of 50% Mg and 50% U", "family": "dipole layers between amorphous silica and largely crystalline hafnia", "design": {"dopant": "U", "codopant": "Mg", "share": 50}, "added_cations_1e14_per_cm2": {"Mg": 3.63, "U": 3.63}, "method": "Learned potentials made this structure. NEP89 quenched the two films, and PET-MAD relaxed them, and then, with every mass set to 25 u, melted the middle of the stack at 5000 K, held it at 3200 K for 4.5 ps, cooled it to 1400 K in 9 ps and then to 100 K, and relaxed it. r²SCAN at 500 eV (PAW, Γ point, dipole correction) then relaxed it for up to 12 steps, towards 0.12 eV/Å. Atoms tagged 0 stayed where the potentials put them, and those tagged 2 moved as one body. The undoped stacks' and crystalline oxides' values were calculated beforehand in the DFT code, with the same PAW files. A threshold shift is the vacuum step of a blank, which is the same stack with a layer of HfO₂, less this stack's.", "check_against_measurements": "This method missed its check: for six elements, differences between mean shifts were 0.32 V off, where 0.25 was allowed and predicting no change gives 0.44. That supports a large change's direction, and not its size. The other quantities are unchecked. No measured shift was compared for U.", "limits": "There is no silicon channel, gate metal or fixed charge, and the layer was put at the interface by hand. The potentials have no explicit long-range electrostatics. PET-MAD's energies favour large dipoles more than r²SCAN's do, so it probably exaggerates differences between layers. The slab's free faces can set its gap. The melt's height is fixed by an assumed volume for each oxide, which the added thickness mostly repeats.", "note": "This is one small glass. Its step scatters from glass to glass by 0.6 to 1.2 V, depending on the layer, so only the mean of many is a prediction. A state's shares are as the DFT code divides it among the atoms, and another division would give other shares.", "zero_of_the_shifts": "The blank only adds HfO₂ to HfO₂, which should shift nothing, yet its vacuum step lies 0.26 ± 0.05 V from that of the stack with no layer, for an unknown cause. So the zero of these shifts is unsure by about that much, and those from the blank were mostly more negative than the measured ones.", "threshold_shift_of_all_cells_V": {"mean": -0.366, "standard_error": 0.068, "cells": 126, "mean_from_the_stack_with_no_layer": -0.092}, "r2SCAN": {"vacuum_step_hafnia_less_silica_eV": -0.301, "slab_gap_eV": 0.991, "highest_filled_state_shares": {"O": 0.95, "Si": 0.0, "Hf": 0.05, "Mg": 0.0, "U": 0.0}, "lowest_empty_state_shares": {"O": 0.09, "Si": 0.0, "Hf": 0.0, "Mg": 0.0, "U": 0.91}, "threshold_shift_V": -0.988, "largest_force_left_eV_per_angstrom": 0.103, "dopants": {"Mg": {"effective_coordination_number": 4.51, "oxygen_bond_angstrom": 2.026, "share_of_its_oxygens_on_Si": 0.39, "share_of_its_oxygens_on_Hf": 0.44}, "U": {"effective_coordination_number": 4.76, "oxygen_bond_angstrom": 2.023, "share_of_its_oxygens_on_Si": 0.48, "share_of_its_oxygens_on_Hf": 0.33}}, "Si_O_Si_bridges": 41, "oxygens_on_one_Si": 14, "O_O_bonds": 0}, "structure_from_the_learned_potentials": {"cell_angstrom": [10.5, 10.5, 29.0], "elements": "O O O Si O Si Si Si Si O O O Si O O Si O O Si O Si O O Si O Si O Si O Si O O O O O Si O O Si O Si O O O O O O Si O O O O O O O Si O Si Si Si Si O Si O O O O O Si O O O O Hf O Hf Hf O O O O O O O O O Hf Hf O O O Hf O Hf O O O O Hf O Hf O O O Hf O Hf Hf O O O O Hf Hf Hf O Hf Hf O Hf O O O Hf Hf Hf O O O Hf O Hf O O O O O O O O Hf O O O O O O Mg O O O O Mg O O O O U O U Mg O Mg U O O U O", "tags": "101001111001011111000011000010001111110101010010000100011110101101010100221221221222211121211122222122112111212212211112111122121221112121111222111111111111111111111111", "positions_angstrom": [[2.747, 5.325, 10.37], [8.64, 5.703, 7.508], [2.419, 9.911, 9.116], [5.654, 4.928, 6.698], [6.681, 10.021, 8.808], [6.005, 0.976, 9.11], [3.606, 5.341, 11.803], [1.604, 6.2, 16.35], [1.647, 4.857, 9.231], [6.353, 4.644, 8.145], [8.553, 8.902, 7.39], [3.022, 5.647, 15.759], [1.719, 0.686, 8.489], [6.926, 1.504, 20.103], [8.797, 1.699, 16.06], [10.272, 8.909, 10.9], [4.794, 0.808, 10.21], [0.439, 9.627, 12.217], [2.967, 1.622, 5.92], [2.766, 3.223, 5.609], [8.082, 9.222, 8.887], [2.188, 3.916, 7.978], [7.785, 7.767, 9.638], [0.421, 2.62, 10.564], [8.873, 7.211, 5.361], [7.969, 4.474, 8.355], [9.904, 9.843, 5.349], [2.728, 4.519, 6.562], [9.449, 2.023, 10.617], [0.227, 0.651, 5.89], [0.451, 7.987, 6.73], [4.494, 1.259, 5.426], [4.94, 4.546, 11.82], [9.401, 9.742, 9.773], [7.535, 2.924, 12.201], [2.484, 8.339, 9.368], [1.351, 1.652, 9.704], [6.238, 8.133, 11.591], [8.563, 2.838, 5.967], [2.682, 1.029, 11.905], [8.208, 5.837, 5.937], [7.048, 1.917, 9.828], [2.876, 1.287, 7.514], [6.926, 3.282, 14.697], [8.455, 3.114, 7.581], [5.592, 3.574, 5.833], [1.042, 8.116, 10.183], [9.53, 8.482, 6.176], [0.432, 0.506, 7.505], [6.58, 5.996, 5.89], [1.726, 0.815, 5.228], [1.328, 7.677, 15.615], [4.114, 5.325, 6.824], [0.811, 6.047, 8.516], [7.326, 1.817, 5.552], [7.67, 7.371, 11.246], [4.262, 9.577, 12.217], [4.24, 0.632, 11.734], [4.64, 8.158, 11.574], [1.43, 6.865, 7.264], [4.472, 1.38, 14.498], [1.761, 5.754, 6.113], [8.034, 2.812, 10.698], [0.444, 4.091, 9.947], [8.563, 4.352, 5.281], [0.481, 6.571, 13.212], [5.712, 1.647, 7.665], [3.85, 8.004, 10.166], [5.797, 2.002, 6.094], [9.126, 8.079, 11.784], [2.737, 7.598, 7.895], [9.898, 2.016, 5.586], [8.168, 3.099, 21.959], [9.642, 10.098, 23.344], [6.492, 0.359, 17.935], [9.644, 3.098, 23.344], [1.805, 8.348, 22.24], [1.674, 6.41, 17.917], [0.438, 4.846, 23.711], [2.918, 6.598, 21.956], [9.136, 10.053, 17.827], [5.639, 6.6, 21.762], [8.497, 1.35, 23.772], [3.246, 4.848, 23.77], [8.166, 6.602, 21.96], [9.924, 7.946, 18.812], [5.582, 2.95, 19.616], [2.436, 9.618, 16.062], [0.437, 8.349, 23.714], [5.751, 0.714, 15.197], [5.638, 10.099, 21.763], [5.679, 10.229, 19.652], [4.111, 3.196, 18.026], [0.719, 6.55, 19.653], [0.392, 3.098, 21.756], [5.686, 1.348, 23.719], [2.92, 3.099, 21.955], [8.498, 8.351, 23.772], [4.392, 3.097, 23.346], [6.715, 4.682, 20.107], [7.055, 1.35, 22.248], [3.245, 1.349, 23.769], [9.367, 3.275, 18.02], [8.215, 4.244, 9.916], [7.057, 4.849, 22.246], [0.83, 9.965, 14.785], [5.943, 7.388, 18.608], [0.19, 9.904, 19.397], [0.389, 10.097, 21.757], [6.653, 8.386, 17.035], [0.39, 6.599, 21.757], [8.498, 4.851, 23.771], [10.428, 8.291, 13.989], [7.053, 8.35, 22.249], [1.807, 4.847, 22.24], [4.325, 1.288, 19.74], [8.643, 8.227, 17.192], [2.766, 1.433, 18.385], [9.71, 5.039, 19.759], [4.389, 10.098, 23.347], [6.764, 3.228, 17.934], [7.623, 5.982, 11.956], [4.017, 8.559, 15.609], [8.097, 4.709, 18.686], [1.806, 1.349, 22.24], [9.642, 6.599, 23.343], [7.827, 6.452, 17.919], [5.687, 4.848, 23.716], [3.706, 0.414, 16.96], [4.39, 6.597, 23.346], [5.641, 3.098, 21.762], [8.246, 1.392, 18.005], [1.491, 10.218, 17.904], [9.452, 4.122, 13.965], [3.244, 8.348, 23.768], [4.617, 8.842, 18.678], [0.437, 1.349, 23.711], [1.623, 1.384, 20.094], [1.661, 4.722, 20.142], [9.666, 1.276, 19.538], [0.336, 3.115, 19.596], [2.917, 10.099, 21.956], [8.166, 10.1, 21.959], [5.685, 8.348, 23.721], [5.091, 5.682, 17.871], [1.498, 8.387, 20.171], [4.99, 1.497, 12.912], [4.095, 6.893, 14.633], [1.194, 2.717, 14.677], [0.481, 5.11, 15.896], [1.375, 2.765, 17.843], [9.845, 1.378, 13.448], [0.028, 3.087, 16.371], [6.862, 8.494, 20.032], [9.044, 8.036, 15.284], [4.195, 2.864, 15.123], [7.855, 10.449, 13.641], [4.812, 4.329, 16.44], [3.067, 0.538, 14.498], [1.168, 1.04, 13.327], [5.382, 9.83, 16.581], [3.962, 6.92, 12.467], [6.615, 4.586, 12.795], [0.686, 4.581, 13.65], [2.578, 4.875, 13.012], [0.945, 2.888, 12.07], [7.635, 1.64, 14.204], [5.487, 5.482, 15.028]]}, "structure_after_r2SCAN": {"cell_angstrom": [10.5, 10.5, 29.0], "elements": "O O O Si O Si Si Si Si O O O Si O O Si O O Si O Si O O Si O Si O Si O Si O O O O O Si O O Si O Si O O O O O O Si O O O O O O O Si O Si Si Si Si O Si O O O O O Si O O O O Hf O Hf Hf O O O O O O O O O Hf Hf O O O Hf O Hf O O O O Hf O Hf O O O Hf O Hf Hf O O O O Hf Hf Hf O Hf Hf O Hf O O O Hf Hf Hf O O O Hf O Hf O O O O O O O O Hf O O O O O O Mg O O O O Mg O O O O U O U Mg O Mg U O O U O", "tags": "101001111001011111000011000010001111110101010010000100011110101101010100221221221222211121211122222122112111212212211112111122121221112121111222111111111111111111111111", "positions_angstrom": [[2.75, 5.328, 10.334], [8.64, 5.703, 7.508], [2.384, 9.909, 9.133], [5.654, 4.928, 6.698], [6.681, 10.021, 8.808], [5.98, 0.965, 9.098], [3.616, 5.332, 11.756], [1.741, 6.225, 16.124], [1.642, 4.855, 9.222], [6.353, 4.644, 8.145], [8.553, 8.902, 7.39], [3.195, 5.654, 15.663], [1.719, 0.686, 8.489], [6.975, 1.64, 19.83], [8.806, 1.753, 15.868], [10.265, 8.873, 10.852], [4.723, 0.747, 10.116], [0.459, 9.578, 12.161], [2.967, 1.622, 5.92], [2.766, 3.223, 5.609], [8.082, 9.222, 8.887], [2.188, 3.916, 7.978], [7.794, 7.759, 9.617], [0.357, 2.632, 10.493], [8.873, 7.211, 5.361], [7.969, 4.474, 8.355], [9.904, 9.843, 5.349], [2.728, 4.519, 6.562], [9.386, 2.041, 10.568], [0.227, 0.651, 5.89], [0.451, 7.987, 6.73], [4.494, 1.259, 5.426], [4.962, 4.563, 11.772], [9.402, 9.747, 9.76], [7.519, 2.991, 12.204], [2.477, 8.334, 9.353], [1.303, 1.684, 9.649], [6.236, 8.135, 11.547], [8.563, 2.838, 5.967], [2.592, 0.917, 11.752], [8.208, 5.837, 5.937], [6.955, 1.93, 9.883], [2.876, 1.287, 7.514], [6.825, 3.279, 14.686], [8.455, 3.114, 7.581], [5.592, 3.574, 5.833], [1.033, 8.081, 10.146], [9.53, 8.482, 6.176], [0.432, 0.506, 7.505], [6.58, 5.996, 5.89], [1.726, 0.815, 5.228], [1.51, 7.631, 15.245], [4.114, 5.325, 6.824], [0.811, 6.047, 8.516], [7.326, 1.817, 5.552], [7.664, 7.365, 11.222], [4.269, 9.569, 12.185], [4.17, 0.597, 11.634], [4.642, 8.155, 11.529], [1.43, 6.865, 7.264], [4.425, 1.425, 14.345], [1.761, 5.754, 6.113], [7.976, 2.838, 10.691], [0.414, 4.121, 9.939], [8.563, 4.352, 5.281], [0.424, 6.484, 12.988], [5.712, 1.647, 7.665], [3.858, 8.015, 10.124], [5.797, 2.002, 6.094], [9.12, 8.074, 11.749], [2.737, 7.598, 7.895], [9.898, 2.016, 5.586], [8.228, 3.234, 21.704], [9.702, 10.234, 23.089], [6.531, 0.437, 17.702], [9.704, 3.234, 23.089], [1.864, 8.483, 21.986], [1.678, 6.612, 17.652], [0.498, 4.982, 23.456], [2.978, 6.733, 21.701], [9.185, 10.186, 17.638], [5.698, 6.735, 21.507], [8.556, 1.485, 23.517], [3.305, 4.984, 23.515], [8.226, 6.737, 21.705], [9.931, 8.086, 18.666], [5.611, 3.078, 19.387], [2.479, 9.647, 15.933], [0.497, 8.484, 23.46], [5.72, 0.734, 14.986], [5.697, 10.234, 21.508], [5.694, 10.336, 19.415], [4.167, 3.316, 17.772], [0.76, 6.688, 19.422], [0.451, 3.233, 21.501], [5.746, 1.483, 23.464], [2.98, 3.234, 21.701], [8.557, 8.486, 23.518], [4.451, 3.232, 23.091], [6.745, 4.829, 19.85], [7.115, 1.485, 21.993], [3.304, 1.484, 23.514], [9.391, 3.355, 17.811], [8.196, 4.259, 9.916], [7.116, 4.985, 21.991], [0.803, 9.964, 14.715], [5.984, 7.466, 18.435], [0.237, 10.029, 19.222], [0.448, 10.232, 21.502], [6.685, 8.454, 16.845], [0.449, 6.734, 21.502], [8.558, 4.986, 23.516], [10.501, 8.225, 13.87], [7.113, 8.485, 21.994], [1.867, 4.982, 21.986], [4.37, 1.416, 19.487], [8.666, 8.355, 17.05], [2.803, 1.546, 18.15], [9.757, 5.157, 19.516], [4.448, 10.233, 23.092], [6.786, 3.34, 17.691], [7.608, 5.988, 11.947], [4.073, 8.613, 15.486], [8.143, 4.823, 18.462], [1.866, 1.484, 21.985], [9.702, 6.734, 23.089], [7.895, 6.581, 17.764], [5.746, 4.983, 23.461], [3.743, 0.511, 16.727], [4.449, 6.732, 23.091], [5.701, 3.233, 21.507], [8.274, 1.483, 17.887], [1.541, 10.317, 17.704], [9.433, 4.083, 13.924], [3.304, 8.484, 23.513], [4.649, 8.918, 18.468], [0.497, 1.485, 23.457], [1.675, 1.508, 19.849], [1.713, 4.856, 19.869], [9.707, 1.399, 19.371], [0.389, 3.253, 19.37], [2.976, 10.234, 21.702], [8.226, 10.235, 21.705], [5.745, 8.484, 23.466], [5.25, 5.741, 17.549], [1.567, 8.516, 19.915], [4.885, 1.552, 12.75], [4.192, 6.959, 14.521], [1.173, 2.698, 14.546], [0.612, 5.134, 15.681], [1.415, 2.869, 17.614], [9.806, 1.324, 13.289], [0.025, 3.126, 16.196], [6.925, 8.635, 19.77], [9.144, 8.012, 15.18], [4.126, 2.903, 14.946], [7.757, 10.494, 13.426], [4.977, 4.336, 16.182], [3.029, 0.551, 14.336], [1.133, 0.993, 13.24], [5.404, 9.877, 16.41], [3.953, 6.919, 12.408], [6.572, 4.657, 12.878], [0.658, 4.546, 13.504], [2.569, 4.847, 12.934], [0.922, 2.833, 11.996], [7.611, 1.656, 14.104], [5.598, 5.517, 14.717]]}, "run_times": ["melt and quench of 2 cells with the learned potential PET-MAD, 64 runs (168 atoms): 2,465 to 4,937 s each on 4 vCPUs (AMD EPYC, Intel Xeon).", "r²SCAN relaxation, 128 runs (168 atoms): 427 to 2,432 s each on 16 vCPUs (AMD EPYC, Intel Xeon).", "HSE06 single point, 4 runs (168 atoms): 837 to 1,033 s each on 16 vCPUs (AMD EPYC)."]}